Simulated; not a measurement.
{"formula": "BaCaNiF7", "space_group": "P2_1/c", "property": "altermagnetism and spin splitting", "method": {"name": "r²SCAN+U (U = 2.4 eV on Ni)", "program": "dft", "known_error": "Its classing of a given order agreed with a second analysis for all 137 antiferromagnets in our tests, so it is as sure as the calculated order and structure."}, "notes": ["These values belong to the calculated collinear order, which may well not be the real one, and another order would have others.", "The remaining notes are on the crystal's structure and ground state.", "In our tests on five chlorides and bromides, the gap in r²SCAN with a U was up to 1.5 eV too narrow. We have tested no fluoride, whose gap may be several eV too narrow.", "r²SCAN+U can choose the wrong magnetic order, or give one to a crystal that really has none."], "caution": "The crystal's structure or ground state is in some doubt; see the notes after the results.", "structure": {"cell": {"a": 5.498, "b": 10.88, "c": 9.361, "beta": 92.04}, "sites": [["Ba", "4e", 0.2308, 0.1548, 0.4758], ["Ca", "4e", 0.2253, 0.5741, 0.3648], ["Ni", "4e", 0.3043, 0.6539, 0.7025], ["F", "4e", 0.03, 0.7346, 0.773], ["F", "4e", 0.116, 0.5241, 0.1437], ["F", "4e", 0.1467, -0.0152, 0.1104], ["F", "4e", 0.2228, 0.7369, 0.5291], ["F", "4e", 0.4151, 0.1084, 0.9022], ["F", "4e", 0.3975, 0.5592, 0.858], ["F", "4e", 0.5037, 0.7093, 0.2772]], "relaxed_in": "r²SCAN+U (U = 2.4 eV on Ni)", "starting_structure": "a calculated one from the Materials Project"}, "values": {"is_altermagnet": false, "largest_spin_moment_within_a_sphere_μB": 2.19, "best_other_order_less_best_altermagnet_meV_per_magnetic_atom": -0.7}, "ground_state": {"method": "r²SCAN+U", "program": "dft", "energy_above_hull_meV_per_atom": 58, "magnetic_order": "antiferromagnetic", "kind_of_order_is_decided_in_this_method": false}, "notes_on_the_results": {"notes": ["In the calculated order, spins are parallel out to 5.50 Å, and opposed in all of the Ni–Ni pairs at 5.55 Å and in all at 5.91 Å. The real crystal's pattern can be another.", "It isn't an altermagnet, since an inversion takes one spin's atoms to the other's, which makes the two spins' bands the same at every k-point. Of the orders that were searched, the best altermagnet lies 0.7 meV per Ni higher. That compares the best order of each sort on the structure and k-points of the search's rougher runs, and so leaves out what each gains by relaxing.", "The remaining notes are on the crystal's structure and ground state.", "The crystal's relaxation moved far from the starting structure.", "Started from a learned potential's guess instead, DFT relaxes the crystal into another form, with space group P2_1/c and 13.86 Å³ per atom, which is 19 meV per atom lower, and which the energy above the hull doesn't count.", "The magnetic order is undecided, since the lowest states are too close to rank with confidence."]}}